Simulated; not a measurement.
{"material": "amorphous Si₈₆Al₁₄ oxynitride with 59% N", "family": "silicate glasses and oxynitrides", "design": {"base": "Si", "second": "Al", "second_percent": 14, "third": null, "third_percent": 0, "fourth": null, "fourth_percent": 0, "nitrogen": 59}, "nominal_atomic_percent": {"Al": 5.62, "N": 35.31, "O": 24.54, "Si": 34.53}, "method": "One cell of this glass, which learned potentials quenched from the melt and DFT then relaxed. One cell's values scatter about the glass's. Springs kept the hot anions from pairing. So fast a quench leaves more disorder than a real glass has, and the composition may really crystallise or unmix. VASP then calculated the cells in r²SCAN+rVV10 at one k-point, without spin. A cell counts as relaxed if no force is over 0.15 eV/Å. A learned potential proposes how the ions follow a strain or a field, and directions in which it slides are pinned. That can leave one cell's modulus a fifth too high. The moduli are Voigt's averages, an upper bound. Neighbours are counted within 1.32 times the cation's usual distance to its three nearest anions, and their means are over the cations. The mean bond length averages each kind of bond's median. The formation energy is from the elements' crystals and molecules, whose runs had their own cutoff and k-meshes, with no correction. The electrons' responses are plain r²SCAN's. The spectrum is of independent electrons on a finer mesh, with the empty bands raised by HSE06's shift. Tauc's line is fitted where α is 30,000 to 200,000 per cm, and no gap is given where it ends well below the cells' lowest transitions. The index is at 633 nm, from ε∞ in a finite field, with that spectrum's dispersion.", "check_against_measurements": {"summary": "Against measurements on dense films and bulk glasses of oxides and oxynitrides, this method's mean error, and its root-mean-square error in a change, were: density 1% low and 5% (45 cases); Young's modulus 18% low and 21% (29 cases); index 1% high and 3% (34 cases); dielectric constant κ 3% low and 37% (76 cases); Tauc gap 13% low and 23% (31 cases, and 1 with no value). Over amorphous materials of all sorts, they were 1% high and 2% for 50 bond lengths, and 1% high and 13% for 53 coordination numbers. No formation energy or thermal conductivity was compared.", "properties": {"density": {"bar": "met", "least_change_taken_as_resolved": "12%"}, "Young's modulus": {"bar": "missed, with an error in a change of 21% (23% among films), against a bar of 11% and 64% for predicting no change", "least_change_taken_as_resolved": "26%"}, "refractive index": {"bar": "missed, with an error in a change of 4.1% among films, against a bar of 3.5% and 19% for predicting no change", "least_change_taken_as_resolved": "7%"}, "dielectric constant κ": {"bar": "missed, with an error in a change of 37% (45% among films), against a bar of 15% and 90% for predicting no change", "least_change_taken_as_resolved": "45%"}, "Tauc gap": {"bar": "missed, with an error in a change of 23%, against a bar of 9% and 39% for predicting no change", "least_change_taken_as_resolved": "26%"}, "mean bond length": {"bar": "missed, with an error in a change of 2.7% among films, against a bar of 2% and 22% for predicting no change", "least_change_taken_as_resolved": "4%"}, "mean coordination number": {"bar": "missed, with an error in a change of 13% (15% among films), against a bar of 10% and 69% for predicting no change", "least_change_taken_as_resolved": "17%"}}}, "atoms_in_the_cell": {"Al": 6, "N": 36, "O": 25, "Si": 35}, "density_g_per_cm3": 2.903, "youngs_modulus_gpa": 184.169, "mean_coordination": 4.073, "mean_bond_length_angstrom": 1.731, "formation_energy_ev_per_atom": -1.77, "static_dielectric_constant": 7.42, "refractive_index": 1.854, "tauc_gap_ev": 4.638, "bulk_modulus_gpa": 121.999, "shear_modulus_gpa": 73.762, "electronic_dielectric_constant": 3.357, "hse06_gap_between_levels_at_gamma_ev": 3.672, "failures": [], "structure_from_the_learned_potential": {"cubic_cell_side_angstrom": 10.559, "positions_angstrom": {"Al": [[0.238, 5.643, 1.684], [9.18, 3.946, 0.159], [5.268, 9.549, 4.412], [3.06, 3.89, 4.751], [0.172, 5.136, 5.864], [6.015, 9.71, 9.496]], "N": [[8.726, 5.063, 6.148], [4.403, 6.756, 1.665], [0.028, 7.408, 2.191], [7.539, 10.459, 5.92], [2.074, 5.279, 1.721], [2.514, 8.604, 1.2], [4.167, 9.402, 2.812], [9.416, 1.945, 0.005], [7.489, 3.874, 4.092], [8.323, 7.763, 6.181], [8.134, 1.326, 8.44], [0.331, 7.727, 10.05], [3.238, 7.16, 6.44], [6.038, 5.896, 5.344], [10.249, 3.608, 4.701], [10.55, 5.775, 7.795], [0.356, 1.777, 2.373], [5.032, 6.696, 8.023], [5.646, 1.895, 6.974], [4.551, 0.68, 4.49], [4.469, 4.147, 0.667], [5.659, 8.526, 5.876], [1.904, 5.087, 5.386], [7.109, 0.097, 0.193], [5.531, 1.462, 1.911], [6.736, 9.896, 3.253], [8.924, 3.841, 8.872], [2.604, 7.285, 3.721], [2.435, 6.063, 9.55], [8.34, 6.442, 3.728], [2.029, 2.965, 0.227], [2.77, 8.491, 8.843], [6.348, 5.051, 2.429], [9.233, 4.64, 1.81], [9.295, 9.034, 4.076], [0.149, 9.548, 6.474]], "O": [[3.272, 2.978, 8.432], [2.09, 3.019, 3.387], [6.287, 5.948, 10.387], [0.364, 7.065, 5.352], [7.642, 6.064, 8.312], [4.033, 5.054, 3.688], [7.102, 9.079, 8.288], [8.463, 8.276, 1.428], [8.336, 2.335, 6.146], [8.45, 0.91, 2.342], [3.183, 2.574, 5.914], [0.876, 1.263, 5.132], [5.107, 1.923, 9.747], [2.372, 0.573, 9.253], [1.773, 9.725, 4.133], [5.699, 4.151, 8.455], [7.063, 2.888, 0.281], [5.041, 3.27, 4.613], [2.665, 10.392, 6.688], [4.713, 10.229, 8.421], [0.616, 2.269, 8.42], [10.317, 10.028, 0.904], [5.216, 8.8, 0.171], [0.096, 5.117, 10.464], [2.967, 1.091, 1.966]], "Si": [[2.451, 8.817, 3.007], [8.656, 3.59, 5.215], [9.897, 8.402, 5.674], [2.07, 6.725, 5.256], [3.213, 6.079, 2.702], [7.327, 1.341, 6.906], [4.271, 8.417, 1.342], [1.342, 10.346, 5.675], [7.129, 8.909, 6.708], [2.074, 2.157, 9.199], [9.071, 7.745, 2.924], [4.908, 2.739, 8.334], [5.434, 2.653, 0.623], [0.594, 2.381, 4.023], [7.737, 1.492, 10.101], [6.152, 5.687, 8.796], [4.286, 0.669, 2.814], [0.608, 6.134, 9.291], [2.785, 4.564, 0.338], [5.451, 5.537, 1.134], [8.941, 5.192, 7.867], [7.769, 6.341, 5.366], [6.918, 0.363, 1.877], [8.012, 10.067, 4.314], [3.351, 7.009, 8.186], [3.142, 10.08, 8.228], [10.036, 8.394, 0.862], [9.813, 0.947, 1.4], [9.592, 2.297, 8.785], [5.005, 7.002, 6.27], [1.891, 2.277, 1.84], [8.0, 4.945, 2.857], [4.621, 1.966, 5.558], [5.837, 4.613, 4.076], [2.002, 8.002, 10.264]]}}, "structure_relaxed_by_dft": {"cubic_cell_side_angstrom": 10.543, "positions_angstrom": {"Al": [[0.226, 5.62, 1.678], [9.15, 3.928, 0.155], [5.274, 9.536, 4.402], [3.07, 3.872, 4.75], [0.172, 5.133, 5.861], [6.01, 9.685, 9.486]], "N": [[8.716, 5.052, 6.14], [4.374, 6.744, 1.658], [0.03, 7.387, 2.18], [7.528, 10.443, 5.897], [2.057, 5.249, 1.722], [2.501, 8.605, 1.197], [4.165, 9.386, 2.809], [9.41, 1.936, 10.538], [7.465, 3.868, 4.1], [8.308, 7.751, 6.177], [8.13, 1.312, 8.424], [0.311, 7.735, 10.016], [3.225, 7.14, 6.444], [6.026, 5.876, 5.353], [10.235, 3.616, 4.674], [0.003, 5.764, 7.775], [0.365, 1.774, 2.371], [5.025, 6.687, 8.019], [5.65, 1.898, 6.964], [4.543, 0.674, 4.485], [4.455, 4.14, 0.665], [5.648, 8.508, 5.859], [1.902, 5.073, 5.362], [7.102, 0.086, 0.198], [5.527, 1.469, 1.913], [6.736, 9.882, 3.245], [8.921, 3.828, 8.85], [2.588, 7.281, 3.717], [2.424, 6.065, 9.534], [8.316, 6.43, 3.719], [2.013, 2.963, 0.211], [2.766, 8.49, 8.826], [6.328, 5.021, 2.424], [9.214, 4.612, 1.809], [9.292, 9.011, 4.074], [0.155, 9.524, 6.477]], "O": [[3.279, 2.994, 8.423], [2.109, 3.0, 3.395], [6.279, 5.945, 10.384], [0.357, 7.043, 5.35], [7.648, 6.065, 8.31], [4.031, 5.057, 3.687], [7.089, 9.066, 8.273], [8.445, 8.261, 1.429], [8.352, 2.325, 6.142], [8.438, 0.929, 2.337], [3.173, 2.562, 5.927], [0.856, 1.268, 5.14], [5.116, 1.927, 9.729], [2.381, 0.579, 9.241], [1.758, 9.736, 4.118], [5.712, 4.157, 8.441], [7.073, 2.885, 0.286], [5.008, 3.262, 4.605], [2.669, 10.377, 6.672], [4.719, 10.219, 8.408], [0.623, 2.252, 8.378], [10.309, 10.014, 0.917], [5.198, 8.779, 0.162], [0.078, 5.123, 10.443], [2.969, 1.091, 1.946]], "Si": [[2.438, 8.813, 3.002], [8.65, 3.58, 5.207], [9.882, 8.382, 5.674], [2.066, 6.712, 5.25], [3.188, 6.066, 2.701], [7.328, 1.331, 6.892], [4.255, 8.405, 1.338], [1.336, 10.334, 5.671], [7.118, 8.898, 6.693], [2.075, 2.162, 9.174], [9.061, 7.725, 2.925], [4.916, 2.747, 8.318], [5.434, 2.657, 0.626], [0.597, 2.378, 4.017], [7.725, 1.476, 10.083], [6.155, 5.692, 8.79], [4.279, 0.673, 2.81], [0.604, 6.133, 9.273], [2.772, 4.562, 0.323], [5.431, 5.529, 1.138], [8.936, 5.182, 7.858], [7.755, 6.331, 5.359], [6.909, 0.364, 1.878], [8.013, 10.05, 4.298], [3.345, 7.001, 8.185], [3.147, 10.072, 8.212], [10.019, 8.38, 0.859], [9.805, 0.953, 1.396], [9.585, 2.283, 8.76], [4.992, 6.988, 6.265], [1.895, 2.285, 1.832], [7.981, 4.927, 2.852], [4.61, 1.949, 5.562], [5.815, 4.608, 4.075], [1.978, 8.027, 10.241]]}}, "run_times": ["melt and quench on the learned potential PET-MAD-S 1.6 (with VASP's single points, to correct its pressure), 6 runs (100 to 102 atoms): 3,700 to 8,572 s each on 4 vCPUs (AMD EPYC, Intel Xeon).", "r²SCAN+rVV10 relaxation in VASP, 6 runs (100 to 102 atoms): 276 to 392 s each on 16 vCPUs (AMD EPYC).", "r²SCAN response to a field in VASP, 4 runs (100 to 102 atoms): 957 to 1,283 s each on 16 vCPUs (AMD EPYC).", "r²SCAN+rVV10 force constants in VASP, 4 runs (100 to 102 atoms): 597 to 851 s each on 16 vCPUs (AMD EPYC).", "r²SCAN+rVV10 elastic constants in VASP, 6 runs (100 to 102 atoms): 480 to 1,012 s each on 16 vCPUs (AMD EPYC).", "HSE06 levels in VASP, 4 runs (100 to 102 atoms): 133 to 184 s each on 16 vCPUs (AMD EPYC).", "r²SCAN optical spectrum in VASP, 4 runs (100 to 102 atoms): 388 to 647 s each on 16 vCPUs (AMD EPYC)."]}